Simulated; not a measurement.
{"film": "amorphous In–Ga oxide (In:Ga = 1:5)", "defect": "two H in an oxygen vacancy", "method": "Plane-wave PAW DFT in VASP 6.6.1, with the potentials In_d, Ga_d_GW, Zn, O and H, at 450 eV, in a periodic amorphous cell of about 72 metal atoms, made self-consistent at the one k-point (¼, ¼, ¼). Each run begins with a rough one in PBEsol, which in a charged cell gives a BRMIX warning, as it starts from neutral atoms. Every run is a single point at a structure that r²SCAN relaxed in our DFT code, in a cell that a learned potential had quenched. A defect's structure is a minimum from a search about one site. It needn't be the lowest there, nor its charge the stable one. The cell has one defect for about 100 O, and a uniform background cancels any charge. Its O are matched to the perfect film's by the least movement, which also names any vacant site, and a distance from the defect is from the nearest of that site and its H. r²SCAN and LAK are meta-GGAs, and HSE06 is a screened hybrid. A hyperfine coupling, as ESR or ENDOR sees it, is between the cell's one unpaired electron and a nucleus, with the atoms at rest, scalar relativity and no spin–orbit coupling. It has an isotropic (Fermi contact) part and a dipolar one, and its principal values include both. The core's polarisation is included for O, and left out for the metals. The nuclear g-factors are 5.586 for ¹H, −0.758 for ¹⁷O, 1.231 for ¹¹⁵In, 1.344 for ⁶⁹Ga and 0.350 for ⁶⁷Zn, from PySCF's table. An atom's spin is that within its own sphere, so the atoms' spins add up to less than one, and H's small sphere holds only about 37% of a neutral H atom's. The spread is the share of the atoms over which the spin lies, by the participation ratio of their spins' sizes. The pattern's standard deviation is that in field of all the ESR lines together, resolved splittings included, from the couplings of all the cell's In, Ga and H, taken as those isotopes, over all directions, at a g of 2 and in a much greater field. It isn't one line's width, and where one nucleus gives most of it, ESR may see separate lines. In, Ga and Zn count as bonded to O within 2.65, 2.35 and 2.5 Å, and to H within 2.45, 2.2 and 2.25, and H to O within 1.3.", "film's_making": "The film is modelled by 8 cubic, periodic and stoichiometric cells of 180 atoms, with no surface and no hydrogen of their own. A learned potential cooled each from a melt, at 10 K/ps from 1,900 to 700 K, at no pressure. r²SCAN relaxed the cells to zero pressure, though a cube keeps a shear stress of about 1 GPa, and aged them: it put a vacancy (neutral, and +2) or a proton at each O, or a hydride beside each metal atom, relaxed, undid that and relaxed again, and kept any form that was over 0.04 eV lower with no O–O or metal–metal bond. A wider search can still find lower ones. A sputtered or ALD film isn't made so, and its structure may differ.", "known_errors": "Such a form is almost never the stable one, and many sites have none. Of about 2,100, 99% lay over the mean of the two neighbouring charges in HSE06, and a neutral H atom by 1.7 to 3.2 eV. In eight small radicals in r²SCAN, each element's largest principal values were on average within 3% of those of PySCF with all electrons. In another, whose spin lies in a p orbital of O, r²SCAN's isotropic part there was 50% too large, and HSE06's 4%. At a Zn with spin in its d shell, the core's term that is left out can exceed the isotropic coupling. In six defects' cells in r²SCAN, four k-points moved the largest isotropic coupling by at most 3%, though in three the gap closed, so a larger cell, which wasn't tried, might not hold the electron so. LAK's and HSE06's values are at r²SCAN's structure, and would differ at their own. No second code has repeated a film.", "lab_check": "Against the largest principal values at ten nuclei, of interstitial Zn in ZnSe, H in CaF₂, muonium in MgO and the radicals ZnH, GaO and InO, HSE06's median miss was 5%, with eight within 30%, which passes our bars of 15% and three quarters. r²SCAN's was 5%, and LAK's 6%. But the only Ga and In among them, in GaO and InO, were 46 and 68% too small in HSE06, 30 and 44% in r²SCAN, and 10 and 12% in LAK. We found no measured coupling of a vacancy, or in a film.", "series": "Hyperfine couplings: pairs of H in oxygen vacancies in amorphous In–Ga oxide (In:Ga = 1:5)", "cell": {"name": "cell 1, site 81", "atoms_with_no_defect": "In12 Ga60 O108", "side_Å": 12.97, "film's_density_g/cm³": 5.5}, "charge": "+1", "hydrogen_is": "two H on metals", "metals_about_the_vacant_site_in_the_perfect_film": "InGa3", "about_this_form": ["This form is a minimum in r²SCAN, but not in HSE06. Relaxing it in HSE06 in our DFT code led to another structure, with a move of 1.1 Å and a formation energy about 1.2 eV lower, whose highest electron lies in the conduction band. All values here, HSE06's included, are at r²SCAN's structure."], "electrons": "one fewer than O²⁻, OH⁻, H⁻ and H₂ need, as with a neutral H atom or a hole on O", "energy_over_the_mean_of_the_two_neighbouring_charges'_forms_in_HSE06_in_dft,_which_is_positive_if_this_form_is_never_the_stable_one_eV": 1.83, "spin's_spread": {"r²SCAN": 0.02, "LAK": 0.02, "HSE06": 0.019}, "atom_with_the_most_spin_in_its_sphere": {"r²SCAN": "H 179", "LAK": "H 179", "HSE06": "H 179"}, "nuclei,_which_are_any_H_and_the_atoms_with_the_most_spin_or_contact_density": [{"nucleus": "¹H of atom 179", "neighbours_(and_how_many_O_each_metal_has)": "Ga at 2.06 Å (4 O); nearest O at 2.21 and 2.46 Å; H at 2.20 Å", "spin_in_s,_p_and_d": {"r²SCAN": "0.313 0.001 0.000", "LAK": "0.315 0.001 0.000", "HSE06": "0.319 0.001 0.000"}, "isotropic_coupling_MHz": {"r²SCAN": 1201, "LAK": 1201, "HSE06": 1209}, "principal_values_MHz": {"r²SCAN": [1194, 1201, 1210], "LAK": [1193, 1199, 1210], "HSE06": [1202, 1208, 1218]}}, {"nucleus": "¹H of atom 180", "neighbours_(and_how_many_O_each_metal_has)": "Ga at 1.68 Å (4 O), In at 2.00 Å (5 O); nearest O at 2.52 and 2.54 Å; H at 2.20 Å", "spin_in_s,_p_and_d": {"r²SCAN": "0.019 0.000 0.000", "LAK": "0.019 0.000 0.000", "HSE06": "0.018 0.000 0.000"}, "isotropic_coupling_MHz": {"r²SCAN": 74.6, "LAK": 73.6, "HSE06": 68.9}, "principal_values_MHz": {"r²SCAN": [69.6, 72.2, 82.1], "LAK": [68.7, 71.4, 80.8], "HSE06": [63.7, 66.1, 77.0]}}, {"nucleus": "¹⁷O of atom 133", "neighbours_(and_how_many_O_each_metal_has)": "Ga at 1.88 Å (4 O), Ga at 1.95 Å (6 O), In at 2.08 Å (5 O); H at 2.21 Å", "from_the_defect_Å": 2.21, "in_the_perfect_film": "Ga at 1.85 Å (5 O), Ga at 1.94 Å (6 O), In at 2.06 Å (5 O)", "moved_from_there_Å": 0.32, "spin_in_s,_p_and_d": {"r²SCAN": "0.004 0.086 0.000", "LAK": "0.004 0.100 0.000", "HSE06": "0.004 0.077 0.000"}, "isotropic_coupling_MHz": {"r²SCAN": -28.7, "HSE06": -25.4}, "principal_values_MHz": {"r²SCAN": [-11.2, -11.8, -63.2], "LAK": [-16.2, -16.9, -73.1], "HSE06": [-9.7, -10.2, -56.4]}}, {"nucleus": "¹⁷O of atom 175", "neighbours_(and_how_many_O_each_metal_has)": "Ga at 1.85 Å (4 O), Ga at 1.90 Å (4 O), Ga at 1.96 Å (5 O)", "from_the_defect_Å": 2.46, "in_the_perfect_film": "Ga at 1.84 Å (4 O), Ga at 1.92 Å (5 O), Ga at 1.98 Å (5 O)", "moved_from_there_Å": 0.05, "spin_in_s,_p_and_d": {"r²SCAN": "0.003 0.069 0.000", "LAK": "0.003 0.071 0.000", "HSE06": "0.003 0.065 0.000"}, "isotropic_coupling_MHz": {"r²SCAN": -22.9, "HSE06": -21.9}, "principal_values_MHz": {"r²SCAN": [-8.4, -9.1, -51.0], "LAK": [-12.9, -13.5, -54.3], "HSE06": [-8.4, -8.9, -48.4]}}, {"nucleus": "⁶⁹Ga of atom 60", "neighbours": "O at 1.85, 1.86, 1.90 and 1.92 Å; H at 2.06 Å; nearest metal Ga at 3.00 Å", "from_the_defect_Å": 2.06, "in_the_perfect_film": "O at 1.87, 1.92, 1.92, 1.95 and 2.07 Å; nearest metal Ga at 3.07 Å", "moved_from_there_Å": 0.22, "spin_in_s,_p_and_d": {"r²SCAN": "-0.007 0.003 0.016", "LAK": "-0.007 0.002 0.016", "HSE06": "-0.006 0.004 0.016"}, "isotropic_coupling_MHz": {"HSE06": -121}, "principal_values_MHz": {"r²SCAN": [-114, -139, -145], "LAK": [-114, -141, -145], "HSE06": [-101, -129]}}, {"nucleus": "¹¹⁵In of atom 7", "neighbours": "O at 2.08, 2.11, 2.11, 2.11 and 2.35 Å; nearest metal Ga at 3.17 Å", "from_the_defect_Å": 2.85, "in_the_perfect_film": "O at 2.06, 2.09, 2.10, 2.11 and 2.41 Å; nearest metal Ga at 3.08 Å", "moved_from_there_Å": 0.09, "spin_in_s,_p_and_d": {"r²SCAN": "-0.002 -0.002 -0.001", "LAK": "-0.002 -0.003 -0.001", "HSE06": "-0.002 -0.002 -0.001"}, "isotropic_coupling_MHz": {"r²SCAN": -51.5, "LAK": -57.8, "HSE06": -47.5}, "principal_values_MHz": {"r²SCAN": [-50.5, -50.9, -53.2], "LAK": [-56.4, -56.8, -60.1], "HSE06": [-46.5, -47.0, -49.0]}}, {"nucleus": "⁶⁹Ga of atom 23", "neighbours": "O at 1.88, 1.89, 1.97 and 2.02 Å; H at 1.68 Å; nearest metal Ga at 2.96 Å", "from_the_defect_Å": 1.68, "in_the_perfect_film": "O at 1.85, 1.85, 1.94, 2.06 and 2.07 Å; nearest metal Ga at 3.07 Å", "moved_from_there_Å": 0.19, "spin_in_s,_p_and_d": {"r²SCAN": "0.001 0.002 0.000", "LAK": "0.001 0.002 0.000", "HSE06": "0.001 0.002 0.000"}, "isotropic_coupling_MHz": {"r²SCAN": 32.0, "LAK": 28.1, "HSE06": 27.0}, "principal_values_MHz": {"r²SCAN": [27.5, 29.4, 39.0], "LAK": [23.6, 25.6, 35.0], "HSE06": [23.0, 24.4, 33.6]}}, {"nucleus": "¹¹⁵In of atom 6", "neighbours": "O at 2.08, 2.11, 2.18, 2.18 and 2.35 Å; H at 2.00 Å; nearest metal Ga at 3.08 Å", "from_the_defect_Å": 2.0, "in_the_perfect_film": "O at 2.08, 2.11, 2.18, 2.19, 2.33 and 2.35 Å; nearest metal Ga at 3.11 Å", "moved_from_there_Å": 0.07, "spin_in_s,_p_and_d": {"r²SCAN": "0.001 0.000 0.001", "LAK": "0.001 0.001 0.001", "HSE06": "0.001 0.001 0.001"}, "isotropic_coupling_MHz": {"r²SCAN": 21.1, "LAK": 20.4, "HSE06": 18.2}, "principal_values_MHz": {"r²SCAN": [19.1, 19.8, 24.5], "LAK": [18.4, 19.1, 23.7], "HSE06": [16.2, 16.8, 21.7]}}], "ESR_pattern's_standard_deviation_mT": {"whole": {"r²SCAN": 23.0, "LAK": 23.1, "HSE06": 22.8}, "without_the_nucleus_that_adds_most": {"r²SCAN": 8.1, "LAK": 8.6, "HSE06": 7.4}}, "run_times": ["r²SCAN single point with spin, and hyperfine couplings, in VASP (181 atoms): 1,499 s on 16 vCPUs (Intel Xeon).", "LAK single point with spin, and hyperfine couplings, in VASP (181 atoms): 1,691 s on 16 vCPUs (AMD EPYC).", "HSE06 single point with spin, and hyperfine couplings, in VASP (181 atoms): 3,339 s on 32 vCPUs (AMD EPYC)."]}